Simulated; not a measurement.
{"formula": "Mg3Cd", "space_group": "P6_3/mmc", "property": "sound speeds, the Debye temperature, and rough estimates of the thermal conductivity", "method": {"name": "Christoffel's equation for sound, starting from the crystal as relaxed in PBE+D3", "program": "dft", "run_in": "PBE+D3", "by_quantity": ["Debye temperature, longitudinal speed of sound, transverse speed of sound: PBE+D3, from the elastic constants"], "in_general": "The elastic constants, from strained cells in the ground state's own method, give the speeds and the Debye temperature. Cahill's model gives the conductivity of a glass, and Slack's formula a rough one for the crystal, with no scattering calculated and the anharmonicity guessed from Poisson's ratio. In our test on 51 measured crystals, with r²SCAN's elastic constants, Slack's was typically off by a factor of 2.6, either way. The ground state's own program gives the stresses. Our own scripts fit the elastic constants to them, and apply the published formulas."}, "structure": {"cell": {"a": 6.216, "c": 4.938}, "sites": [["Mg", "6h", 0.832, 0.664, 0.25], ["Cd", "2c", "1/3", "2/3", 0.25]], "relaxed_in": "PBE+D3", "starting_structure": "a calculated one from the Materials Project"}, "values": {"longitudinal_sound_speed_of_a_polycrystal_in_km/s": 4.62, "shear_sound_speed_of_a_polycrystal_in_km/s": 2.6, "Debye_mean_of_the_sound_speeds_in_km/s": 2.88, "highest_sound_speed_in_any_direction_in_km/s": 4.83, "lowest_sound_speed_in_any_direction_in_km/s": 2.34, "acoustic_impedance_of_a_polycrystal_in_MRayl": 17.2, "Debye_temperature_from_the_elastic_constants_in_K": 313, "least_lattice_thermal_conductivity_at_300_K_by_Cahill's_model_in_W/(m_K)": 0.68, "lattice_thermal_conductivity_at_300_K_by_Slack's_formula_in_W/(m_K)": null}, "notes_on_the_results": {"notes": ["Sound, from the elastic constants by the DFT code's PBE+D3: in a polycrystal 4.62 km/s lengthwise and 2.60 in shear, from a bulk modulus of 46.0 GPa, a shear modulus of 25.1 GPa and a density of 3.73 g/cm³. Its acoustic impedance is 17.2 MRayl.", "The three waves' speeds in km/s are 4.49, 2.78 and 2.34 along a; 4.83, 2.78 and 2.78 along c. Over all directions they range from 2.34 to 4.83.", "Debye temperature: 313 K, from a mean speed of 2.88 km/s, which is over the single crystal's directions and weights the slowest waves most.", "Cahill's model gives 0.68 W/(m K) at 300 K for the conductivity that its lattice would have as a glass, which is roughly the least that it could have.", "In PBE+D3 it is a metal, whose electrons carry and scatter heat, so Slack's estimate is left out."]}, "run_times": {"this_calculation": ["PBE+D3 relaxation in a fixed cell for the elastic constants, 4 runs (8 atoms, 1,694 k-points): from 12 s (2 steps) to 54 s (4 steps) on 16 vCPUs (Intel Xeon), summing to 2.2 min."]}}